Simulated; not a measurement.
{"formula": "Mg8Ir2In", "space_group": "C2/m", "property": "Bader charges", "method": {"name": "r²SCAN, with Bader's analysis of the density", "program": "our DFT code", "known_error": "In our tests on over 100 crystals, our DFT code's and VASP's mean charges of an element differed by 0.01 e in the median, and by about 0.3 e at most, in perchlorates, where our DFT code's match a calculation with all the electrons."}, "notes": ["Sites are numbered by element in the order of the structure's list, and are given only where an element's atoms differ by 0.05 e or more.", "A Bader charge is not an oxidation state: in a salt it's usually smaller, and in an alloy it also counts how the atoms share the space.", "Our own script averages the atoms' charges, and gives any maximum of the density on a bond between two like atoms of a non-metal or metalloid to those atoms.", "Electrons between the atoms, as in an electride, count as an atom's unless the density has a maximum there.", "The values leave out spin–orbit coupling."], "values": {"mean_charges_e": {"Mg": 1.42, "Ir": -4.38, "In": -2.58}, "charges_of_unlike_sites_e": {"Mg1": 1.45, "Mg2": 1.36, "Mg3": 1.43}, "mean_basin_volumes_Å3": {"Mg": 8.5, "Ir": 54.7, "In": 53.5}}, "structure": {"cell": {"a": 8.105, "b": 11.829, "c": 4.908, "beta": 101.54}, "sites": [["Mg", "4g", 0, 0.256, 0], ["Mg", "4i", 0.3785, 0, 0.195], ["Mg", "8j", 0.1895, 0.1368, 0.5703], ["Ir", "4h", 0, 0.3237, 0.5], ["In", "2a", 0, 0, 0]], "relaxed_in": "r²SCAN", "starting_structure": "a calculated one from the Alexandria database"}, "ground_state": {"method": "r²SCAN", "program": "our DFT code", "energy_above_hull_meV_per_atom": 85, "magnetic_order": "none"}, "run_times": {"this_property": ["Our DFT code, r²SCAN single point with Bader charges (11 atoms, 441 k-points): 26 s on 16 vCPUs (Intel Xeon)."]}}